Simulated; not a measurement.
{"formula": "LiBaCeTe3", "space_group": "Cmcm", "property": "refractive index and optical absorption", "method": {"name": "r²SCAN+rVV10 by independent particles, moved to HSE06's gap, without excitons, local fields, phonons or spin–orbit coupling", "program": "dft", "known_error": "We have no test on magnets, and in our tests on 54 other crystals with direct gaps over 1.2 eV, it missed the refractive index measured below the gap by 3% on average."}, "notes": ["Spin–orbit coupling, which is left out, splits a partly filled f shell, and may change the gap and this spectrum markedly.", "The onsets share the error of HSE06's gap. We have no test on such magnets, and in our tests on 44 magnetic insulators of 3d metals HSE06 missed the measured gap by 0.7 eV on average.", "The remaining notes are on the crystal's structure and ground state.", "r²SCAN leaves the 4f electron of trivalent Ce at the Fermi level, which can make an insulator a metal. A partly filled 4f shell has several states in r²SCAN, and a calculation can end in one that is up to 0.1 eV per atom above the lowest.", "Beside the open 4f shell of trivalent Ce, Eu or Yb, the gap in r²SCAN+rVV10 usually opens at the 4f levels, and was 4 to 8 times too narrow in our tests on five oxides.", "r²SCAN+rVV10 can choose the wrong magnetic order, or give one to a crystal that really has none."], "caution": "Some of these results are doubtful; see the notes after them.", "structure": {"cell": {"a": 4.629, "b": 14.901, "c": 11.8}, "sites": [["Li", "4c", 0, 0.4724, 0.25], ["Ba", "4c", 0, 0.75, 0.25], ["Ce", "4a", 0, 0, 0], ["Te", "4c", 0, 0.0757, 0.25], ["Te", "8f", 0, 0.3604, 0.0641]], "relaxed_in": "r²SCAN+rVV10", "starting_structure": "a calculated one from the Open Quantum Materials Database"}, "values": {"refractive_index_at_long_wavelengths": 2.44, "electronic_permittivity": 5.96, "refractive_index_at_589_nm": 2.61, "refractive_index_at_589_nm_by_polarisation": {"along a": 2.66, "along b": 2.57, "along c": 2.61}, "birefringence_at_long_wavelengths": 0.068, "birefringence_at_589_nm": 0.093, "abbe_number": null, "onset_of_direct_absorption_at_1_per_μm_eV": 3.1, "onset_above_band_gap_eV": 1.34, "onset_of_direct_absorption_at_10_per_μm_eV": 3.37, "direct_absorption_at_589_nm_per_μm": 0.075, "efficiency_of_an_ideal_solar_cell_0.5_μm_thick_by_direct_absorption_percent": 4.3}, "ground_state": {"method": "r²SCAN+rVV10", "program": "dft", "energy_above_hull_meV_per_atom": 0, "magnetic_order": "antiferromagnetic"}, "notes_on_the_results": {"notes": ["Every transition is moved up by 1.17 eV, which makes the least direct gap 1.96 eV, as in HSE06. The band gap in HSE06 is 1.76 eV, and without phonons nothing is absorbed between the two.", "The transition across r²SCAN+rVV10's least direct gap is forbidden or nearly so: its Kane energy 2|p|²/m is under 0.01 eV. The first transition at that point whose mean Kane energy is 1 eV or more lies 1.67 eV higher.", "Direct absorption that is under 1 per μm, but can still matter in a thick piece, begins at the least direct gap of 1.96 eV.", "Some polarisation reaches 1 per μm at 2.94 eV, and at 3.17 eV all of them do, a spread of 0.24 eV. By axis, it is first reached at 3.07 eV along a, 3.05 eV along b and 2.94 eV along c. In between, the strongest absorption falls back to 0.86 per μm, at 3.00 eV.", "Up to 9 eV, the mean ε₂, smoothed by 0.1 eV, has peaks of 9.9 at 4.8 eV and 10 at 6.3 eV.", "Light of 589 nm lies above the direct gap, so the index there is the real part of a complex one, which we haven't tested and which can change fast with the wavelength. The mean index rises by 0.1446 from 656 to 486 nm, for an Abbe number of 11.1, which doesn't count, since the crystal absorbs at or near those wavelengths.", "Sunlight (AM1.5G) offers 20.7 mA/cm² above the band gap of 1.76 eV, of which a film 500 nm thick on a mirror, with no reflection at its front, absorbs 3.3 by direct transitions. With only the radiative loss of a perfect absorber with that gap, a film's efficiency would be 4.3%. That is as uncertain as the absorption near the edge.", "The shift exceeds the gap that it corrects, so the strength of the absorption near the edge is uncertain. Where that absorption is strong, the index is uncertain too, even at long wavelengths. In a magnet one shift for all transitions is crude, and those within an ion's own shell, which colour many such crystals, are missing. If p, d or f levels of Te form a band edge, spin–orbit coupling mixes them, which can brighten a weak or forbidden transition, though not one that parity forbids, and can shrink the spread between polarisations. r²SCAN+rVV10 misplaces the f levels of Ce, so the transitions from or to them are unreliable."]}, "run_times": {"this_property": ["HSE06 single point with band energies (24 atoms, 12 k-points, bands at 6 k-points, spin-polarised): 21 min on 32 vCPUs (Intel Xeon).", "r²SCAN+rVV10 single point with independent-particle optics, 2 runs (24 atoms, 48 k-points, spin-polarised): 1.7 min (1 k-point for the optics, 108 empty bands) and 58 min (207 empty bands, k·p interpolation between the k-points) on 16 vCPUs (AMD EPYC).", "Together these used 27 vCPU-hours."]}}